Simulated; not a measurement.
{"formula": "CePt", "space_group": "Cmcm", "property": "a calculation that gave no result", "of": "the formation energy and the cohesive energy", "method": {"name": "the RPA on formation and cohesion, starting from the crystal as relaxed in r²SCAN", "program": "VASP 6.6.1", "in_general": "Exact exchange plus correlation in the random-phase approximation (RPA), on r²SCAN's orbitals, for the relaxed crystal, its elements and most free atoms, without vibrations. It takes metals and magnets. In our tests it missed 41 measured formation enthalpies by 0.05 eV per atom on average, and r²SCAN by 0.07. Twelve light insulators' cohesive energies were 0.1 to 0.4 eV per atom below the measurements in Goldzak et al. (2022). VASP gives the exchange and correlation energies. In a second check, our DFT code repeats them for the crystal and most elements, but no free atom. Our own scripts combine and extrapolate runs with several cutoffs, k-meshes, boxes and frozen cores."}, "notes": ["Its times may leave out other runs that it had begun."], "structure": {"cell": {"a": 3.899, "b": 11.183, "c": 4.423}, "sites": [["Ce", "4c", 0, 0.1367, 0.25], ["Pt", "4c", 0, 0.4077, 0.25]], "relaxed_in": "r²SCAN", "starting_structure": "a measured one from the Crystallography Open Database"}, "notes_on_the_results": {"notes": ["r²SCAN's electrons, on which the RPA rests, did not reach self-consistency."]}, "run_times": {"this_calculation": ["Choice of k-meshes: 1 s on 4 vCPUs (AMD EPYC).", "VASP, r²SCAN ground state, with its SCF unconverged (4 atoms, 3×3×3 k-mesh, spin-polarised): 8.1 min on 16 vCPUs (AMD EPYC).", "Together these used 2.2 vCPU-hours."]}}